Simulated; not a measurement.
{"material": "amorphous SiO₂/largely crystalline HfO₂ with an oxide layer of 75% Gd and 25% In", "family": "dipole layers between amorphous silica and largely crystalline hafnia", "design": {"dopant": "Gd", "codopant": "In", "share": 25}, "added_cations_1e14_per_cm2": {"Gd": 5.44, "In": 1.81}, "method": "Learned potentials made this structure. NEP89 quenched the two films, and PET-MAD relaxed them, and then, with every mass set to 25 u, melted the middle of the stack at 5000 K, held it at 3200 K for 4.5 ps, cooled it to 1400 K in 9 ps and then to 100 K, and relaxed it. r²SCAN in VASP at 420 eV (PAW, Γ point, dipole correction) then relaxed it for up to 12 steps, towards 0.12 eV/Å. Atoms tagged 0 stayed where the potentials put them, and those tagged 2 moved as one body. A threshold shift is the vacuum step of a blank, which is the same stack with a layer of HfO₂, less this stack's. The learned potential is poor for open 4f shells, so it melted Y in place of Gd, and only the DFT relaxation tells the two apart. There Gd is trivalent, with its 4f electrons held in the core, so their levels are left out of the gap. Our DFT code has no PAW file of Eu, Gd or Yb with 4f in the core, so VASP calculated these cells. The undoped ones are our DFT code's.", "check_against_measurements": "This method missed its check: for six elements, differences between mean shifts were 0.32 V off, where 0.25 was allowed and predicting no change gives 0.44. That supports a large change's direction, and not its size. The other quantities are unchecked. Measured with Gd alone, in other stacks: about −0.35 V from a cap of unknown dose, though +0.11 V without the gate's silicon overlayer (Caraveo-Frescas et al., Applied Physics Letters, 2012). No measured shift was compared for In.", "limits": "There is no silicon channel, gate metal or fixed charge, and the layer was put at the interface by hand. The potentials have no explicit long-range electrostatics. PET-MAD's energies favour large dipoles more than r²SCAN's do, so it probably exaggerates differences between layers. The slab's free faces can set its gap. The melt's height is fixed by an assumed volume for each oxide, which the added thickness mostly repeats.", "note": "This is one small glass. Its step scatters from glass to glass by 0.6 to 1.2 V, depending on the layer, so only the mean of many is a prediction. A state's shares are of its weight inside VASP's PAW spheres, and another division would give other shares.", "zero_of_the_shifts": "The blank only adds HfO₂ to HfO₂, which should shift nothing, yet its vacuum step lies 0.26 ± 0.05 V from that of the stack with no layer, for an unknown cause. So the zero of these shifts is unsure by about that much, and those from the blank were mostly more negative than the measured ones.", "threshold_shift_of_all_cells_V": {"mean": -0.324, "standard_error": 0.075, "cells": 127, "mean_from_the_stack_with_no_layer": -0.064}, "r2SCAN": {"vacuum_step_hafnia_less_silica_eV": -0.73, "slab_gap_eV": 3.523, "highest_filled_state_shares": {"O": 0.94, "Si": 0.0, "Hf": 0.05, "Gd": 0.0, "In": 0.0}, "lowest_empty_state_shares": {"O": 0.41, "Si": 0.02, "Hf": 0.1, "Gd": 0.05, "In": 0.43}, "threshold_shift_V": -0.536, "largest_force_left_eV_per_angstrom": 0.177, "dopants": {"Gd": {"effective_coordination_number": 5.59, "oxygen_bond_angstrom": 2.291, "share_of_its_oxygens_on_Si": 0.6, "share_of_its_oxygens_on_Hf": 0.43}, "In": {"effective_coordination_number": 4.94, "oxygen_bond_angstrom": 2.167, "share_of_its_oxygens_on_Si": 0.5, "share_of_its_oxygens_on_Hf": 0.6}}, "Si_O_Si_bridges": 40, "oxygens_on_one_Si": 16, "O_O_bonds": 0}, "structure_from_the_learned_potentials": {"cell_angstrom": [10.5, 10.5, 29.0], "elements": "O O Si O O O O O O Si Si O Si Si Si O O O Si O O O Si O O O Si Si O O Si O O O Si O Si O O Si O O O O O Si O Si O Si Si O O Si Si Si O O O O O Si O O O O Si Si O O O O Hf O O Hf Hf O O Hf O O O Hf O O O O O O O O O Hf O O O Hf Hf O O Hf O Hf O O Hf O Hf O Hf O O O Hf O Hf Hf O O O O O Hf Hf O Hf Hf Hf Hf O O O O O O Hf O O O O Hf O O O O O Gd O Gd Gd O Gd O O O Gd In O In O O Gd O", "tags": "01111011100000101111101111100001011011100010001001100011011011101101010121122121111122211211222211222111122221212111122222112112111111221122222211111111111111111111", "positions_angstrom": [[4.499, 5.243, 8.169], [1.589, 2.021, 9.876], [9.607, 5.12, 13.773], [10.458, 5.014, 17.743], [10.091, 9.192, 12.411], [5.368, 9.921, 7.998], [0.052, 6.358, 13.395], [0.751, 9.985, 10.216], [10.019, 7.506, 10.219], [0.792, 3.009, 8.819], [7.914, 2.068, 6.545], [8.447, 5.785, 8.678], [2.76, 0.124, 5.805], [0.438, 2.083, 6.034], [9.155, 3.728, 11.173], [2.792, 8.955, 5.391], [1.967, 3.26, 13.154], [7.392, 7.404, 10.679], [4.331, 7.708, 13.63], [5.131, 5.282, 10.857], [8.599, 5.291, 11.102], [0.823, 3.657, 5.65], [3.3, 8.118, 10.804], [6.164, 1.037, 9.991], [9.231, 0.467, 14.167], [3.872, 1.689, 14.072], [1.136, 0.922, 10.946], [3.788, 9.513, 8.192], [1.086, 4.467, 8.1], [6.609, 2.054, 5.54], [2.963, 7.455, 6.222], [3.254, 6.777, 9.952], [4.731, 3.863, 5.914], [5.028, 4.037, 13.342], [3.988, 5.324, 9.692], [4.02, 1.155, 5.386], [5.319, 2.506, 13.75], [1.824, 8.129, 11.614], [4.432, 7.915, 11.987], [8.201, 5.135, 7.221], [9.337, 1.757, 5.792], [6.716, 5.608, 6.652], [2.244, 0.791, 12.14], [8.079, 3.522, 7.249], [2.84, 0.066, 7.424], [6.01, 0.874, 8.414], [7.837, 2.79, 11.122], [5.057, 2.26, 6.072], [9.622, 5.495, 6.451], [2.31, 1.757, 13.482], [6.956, 1.443, 11.339], [3.342, 8.028, 7.699], [1.396, 0.926, 5.344], [5.08, 5.308, 6.64], [0.344, 8.64, 11.042], [0.688, 5.028, 16.273], [7.493, 1.018, 7.735], [5.827, 1.697, 12.432], [8.024, 5.581, 14.033], [1.676, 6.366, 6.239], [2.911, 4.27, 10.219], [9.343, 0.19, 12.602], [10.045, 3.432, 9.851], [4.261, 6.503, 5.841], [3.538, 9.395, 9.831], [9.696, 3.859, 12.711], [0.707, 5.04, 6.588], [8.62, 6.605, 10.077], [0.707, 1.94, 7.616], [5.556, 9.889, 16.012], [5.08, 1.998, 7.685], [7.909, 0.224, 11.848], [9.008, 4.498, 22.117], [5.466, 10.045, 19.947], [7.429, 4.726, 17.843], [3.757, 1.912, 23.222], [7.257, 1.912, 23.224], [9.09, 9.412, 16.199], [5.506, 5.861, 23.597], [1.911, 8.782, 18.192], [0.192, 7.682, 18.043], [5.556, 7.226, 19.545], [8.874, 7.317, 19.681], [9.008, 8.839, 18.195], [0.253, 8.635, 21.841], [9.01, 3.056, 23.646], [3.756, 8.634, 21.838], [2.156, 1.994, 19.895], [3.553, 10.123, 17.925], [3.761, 5.912, 21.638], [8.914, 2.04, 19.65], [7.066, 2.221, 17.813], [7.251, 8.633, 21.839], [9.001, 9.747, 22.124], [7.255, 5.914, 21.638], [9.002, 0.612, 23.596], [10.043, 4.543, 15.253], [0.151, 6.198, 19.516], [5.504, 9.75, 22.127], [7.261, 3.384, 21.83], [2.006, 3.054, 23.64], [0.287, 0.994, 19.614], [5.488, 2.1, 19.746], [5.537, 3.589, 18.189], [9.046, 4.762, 19.925], [0.257, 5.915, 21.637], [5.509, 4.5, 22.115], [5.505, 0.616, 23.603], [0.254, 7.157, 23.227], [3.262, 6.451, 13.916], [3.755, 7.158, 23.227], [1.573, 9.31, 16.065], [9.001, 8.302, 23.651], [5.649, 4.71, 19.907], [10.468, 0.326, 15.919], [2.019, 7.301, 19.688], [8.965, 3.242, 18.044], [0.255, 1.911, 23.221], [2.005, 5.858, 23.593], [3.759, 3.382, 21.828], [2.005, 0.612, 23.594], [0.253, 0.664, 21.637], [0.251, 10.302, 17.986], [7.172, 0.926, 19.564], [7.251, 7.158, 23.228], [1.992, 4.058, 16.402], [2.191, 3.432, 18.445], [2.005, 9.746, 22.122], [7.303, 6.078, 19.426], [3.772, 6.309, 19.567], [3.834, 2.313, 17.866], [9.072, 10.02, 19.973], [1.945, 9.974, 19.947], [9.268, 1.827, 16.53], [3.763, 0.664, 21.639], [2.005, 8.301, 23.65], [3.827, 0.886, 19.527], [3.735, 4.853, 18.218], [7.252, 0.664, 21.64], [0.257, 3.384, 21.826], [5.502, 8.305, 23.656], [2.009, 4.498, 22.115], [9.005, 5.86, 23.595], [5.508, 3.058, 23.642], [1.847, 4.772, 19.952], [3.477, 8.929, 14.208], [3.584, 7.471, 17.613], [6.593, 6.078, 12.186], [10.26, 1.273, 11.773], [7.344, 0.656, 15.956], [5.506, 8.82, 17.957], [0.418, 2.545, 18.246], [3.557, 0.049, 15.706], [7.368, 7.383, 17.48], [6.248, 2.233, 15.0], [7.339, 10.111, 18.058], [1.353, 7.879, 14.258], [6.981, 6.113, 15.807], [5.795, 7.215, 14.093], [3.473, 5.773, 16.195], [5.35, 4.975, 16.303], [1.416, 6.433, 15.907], [3.22, 4.693, 12.321], [1.54, 1.06, 14.731]]}, "structure_after_r2SCAN": {"cell_angstrom": [10.5, 10.5, 29.0], "elements": "O O Si O O O O O O Si Si O Si Si Si O O O Si O O O Si O O O Si Si O O Si O O O Si O Si O O Si O O O O O Si O Si O Si Si O O Si Si Si O O O O O Si O O O O Si Si O O O O Hf O O Hf Hf O O Hf O O O Hf O O O O O O O O O Hf O O O Hf Hf O O Hf O Hf O O Hf O Hf O Hf O O O Hf O Hf Hf O O O O O Hf Hf O Hf Hf Hf Hf O O O O O O Hf O O O O Hf O O O O O Gd O Gd Gd O Gd O O O Gd In O In O O Gd O", "tags": "01111011100000101111101111100001011011100010001001100011011011101101010121122121111122211211222211222111122221212111122222112112111111221122222211111111111111111111", "positions_angstrom": [[4.499, 5.243, 8.169], [1.547, 1.974, 9.859], [9.59, 4.945, 13.613], [10.473, 4.718, 17.566], [10.047, 9.064, 12.286], [5.368, 9.921, 7.998], [0.105, 6.113, 13.188], [0.74, 9.872, 10.084], [10.099, 7.373, 10.15], [0.792, 3.009, 8.819], [7.914, 2.068, 6.545], [8.447, 5.785, 8.678], [2.76, 0.124, 5.805], [0.438, 2.083, 6.034], [9.074, 3.645, 11.069], [2.792, 8.955, 5.391], [1.817, 3.074, 13.008], [7.476, 7.43, 10.675], [4.329, 7.656, 13.599], [5.105, 5.167, 10.832], [8.563, 5.224, 11.059], [0.823, 3.657, 5.65], [3.324, 8.058, 10.783], [6.044, 1.023, 9.998], [9.128, 0.304, 14.039], [3.76, 1.556, 13.924], [1.087, 0.806, 10.84], [3.788, 9.513, 8.192], [1.086, 4.467, 8.1], [6.609, 2.054, 5.54], [2.963, 7.455, 6.222], [3.243, 6.706, 9.953], [4.731, 3.863, 5.914], [4.823, 3.924, 13.334], [3.969, 5.254, 9.675], [4.02, 1.155, 5.386], [5.184, 2.422, 13.769], [1.841, 8.076, 11.578], [4.478, 7.835, 11.942], [8.201, 5.135, 7.221], [9.337, 1.757, 5.792], [6.716, 5.608, 6.652], [2.187, 0.612, 12.022], [8.079, 3.522, 7.249], [2.84, 0.066, 7.424], [6.01, 0.874, 8.414], [7.771, 2.705, 10.977], [5.057, 2.26, 6.072], [9.622, 5.495, 6.451], [2.204, 1.582, 13.354], [6.906, 1.38, 11.312], [3.342, 8.028, 7.699], [1.396, 0.926, 5.344], [5.08, 5.308, 6.64], [0.371, 8.546, 10.951], [0.675, 4.768, 16.088], [7.493, 1.018, 7.735], [5.929, 1.648, 12.539], [8.02, 5.45, 13.873], [1.676, 6.366, 6.239], [2.87, 4.185, 10.126], [9.28, 0.048, 12.476], [9.999, 3.394, 9.776], [4.261, 6.503, 5.841], [3.549, 9.349, 9.826], [9.62, 3.664, 12.594], [0.707, 5.04, 6.588], [8.658, 6.562, 10.071], [0.707, 1.94, 7.616], [5.513, 9.68, 15.829], [5.08, 1.998, 7.685], [7.851, 0.113, 11.711], [8.993, 4.113, 21.854], [5.48, 9.696, 19.713], [7.465, 4.45, 17.55], [3.741, 1.526, 22.96], [7.241, 1.527, 22.962], [9.121, 9.09, 15.97], [5.49, 5.476, 23.335], [1.884, 8.46, 17.993], [0.168, 7.383, 17.847], [5.528, 6.832, 19.315], [8.867, 6.957, 19.47], [8.979, 8.511, 17.977], [0.237, 8.25, 21.578], [8.994, 2.671, 23.384], [3.741, 8.249, 21.575], [2.168, 1.645, 19.632], [3.542, 9.758, 17.772], [3.745, 5.527, 21.376], [8.92, 1.682, 19.458], [7.107, 1.946, 17.658], [7.236, 8.248, 21.577], [8.986, 9.362, 21.861], [7.239, 5.529, 21.376], [8.987, 0.227, 23.334], [9.983, 4.355, 15.092], [0.138, 5.889, 19.302], [5.489, 9.365, 21.864], [7.246, 2.999, 21.568], [1.99, 2.668, 23.378], [0.275, 0.675, 19.396], [5.445, 1.742, 19.448], [5.529, 3.254, 17.859], [9.018, 4.389, 19.681], [0.242, 5.53, 21.375], [5.494, 4.115, 21.853], [5.49, 0.23, 23.341], [0.238, 6.772, 22.964], [3.262, 6.38, 13.841], [3.74, 6.773, 22.964], [1.576, 9.109, 15.944], [8.985, 7.917, 23.389], [5.695, 4.309, 19.611], [10.424, 0.07, 15.773], [1.993, 6.948, 19.468], [8.97, 2.953, 17.905], [0.24, 1.526, 22.958], [1.989, 5.473, 23.331], [3.744, 2.997, 21.566], [1.99, 0.227, 23.331], [0.237, 0.278, 21.375], [0.203, 10.003, 17.791], [7.165, 0.6, 19.332], [7.236, 6.773, 22.965], [1.966, 3.772, 16.164], [2.193, 3.083, 18.2], [1.989, 9.36, 21.859], [7.282, 5.734, 19.208], [3.728, 5.938, 19.325], [3.802, 1.929, 17.535], [9.039, 9.657, 19.743], [1.896, 9.62, 19.727], [9.257, 1.56, 16.376], [3.747, 0.278, 21.377], [1.989, 7.916, 23.387], [3.831, 0.541, 19.308], [3.723, 4.477, 17.994], [7.237, 0.279, 21.378], [0.242, 2.998, 21.564], [5.486, 7.92, 23.393], [1.993, 4.112, 21.853], [8.99, 5.475, 23.333], [5.492, 2.673, 23.379], [1.861, 4.417, 19.713], [3.42, 8.868, 14.085], [3.539, 7.125, 17.424], [6.535, 6.113, 12.119], [10.2, 1.126, 11.654], [7.298, 0.439, 15.737], [5.496, 8.482, 17.728], [0.408, 2.243, 18.05], [3.548, -0.006, 15.647], [7.401, 7.106, 17.324], [5.97, 2.126, 15.13], [7.353, 9.831, 17.804], [1.313, 7.735, 14.153], [7.038, 5.799, 15.699], [5.775, 7.131, 14.082], [3.469, 5.495, 15.964], [5.35, 4.734, 16.147], [1.393, 6.178, 15.739], [3.017, 4.626, 12.276], [1.436, 0.847, 14.576]]}, "run_times": ["melt and quench of 2 cells with the learned potential PET-MAD, 64 runs (164 atoms): 2,525 to 8,018 s each on 4 vCPUs (AMD EPYC, Intel Xeon).", "r²SCAN relaxation in VASP, 128 runs (164 atoms): 1,011 to 12,956 s each on 16 vCPUs (AMD EPYC, Intel Xeon).", "HSE06 single point in VASP, 4 runs (164 atoms): 1,352 to 2,880 s each on 16 vCPUs (AMD EPYC)."]}